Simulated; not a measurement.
{"film": "amorphous Al₂O₃", "guest": "Mo", "method": "Plane-wave PAW DFT in our DFT code, at Γ, in fixed periodic cells with one added atom of the guest. Many starts were proposed by a learned potential, and r²SCAN found every structure here, with a cutoff of 330 eV, coarse grids and a held total spin. Energies are single points at those structures, with a free spin and the program's search for lower electronic states, in r²SCAN, r²SCAN+rVV10 and PBEsol at 570 eV, and in HSE06 and DD-PBE0 at 510 eV. (The cutoffs are smooth, and the program's warnings quote their upper ends, 10% higher.) Another method may prefer another site, spin or path than r²SCAN's. DD-PBE0 is PBE0 with 1/ε∞ of exact exchange, here 0.36. A full shell with a wide gap was tested for a magnetic state only in r²SCAN. There is no spin–orbit coupling, and no thermal or zero-point term. A cell's highest filled and lowest empty Kohn–Sham levels are given where they lie at the guest, shifted for its images, which can put them outside the gap.", "cells": "The film is modelled by 6 periodic cells, with no surface, which were chosen from 8 for a low energy and a wide gap. First the learned potential PET-MAD-S 1.6 quenched them from the melt at a median rate of about 60 K/ps, with springs to keep hot anions from pairing. r²SCAN, in an earlier build of our DFT code, then aged each by keeping whichever of over 100 local disturbances lowered it, and r²SCAN+rVV10 relaxed it to zero stress. This record uses 4 of them.", "check_against_measurements": "We found no measured energy of solution or charge level to check these against. Ten ions' bonds in silica, two silicate glasses and As₂Se₃ were a mean of 3.7% from those in X-ray absorption, and mostly too long, which missed our mark of 3%. The measured ions have compensating charges nearby, which these lack, and six are in a glass of another composition.", "known_errors": "Cells scatter by a median 0.14 eV, and in 10 trials another seed's first search moved the stablest energy by a mean of 0.15 eV (each about 6% of a typical one), and at worst by 0.65 eV. In cells four times as large, 9 energies at charge +1 moved by a mean of 0.02 eV (about 1%), 16 at +2 by 0.10 eV (2%), and 10 at higher charges by 0.25 eV (5%), and at worst by 0.53 eV. About a tenth of charged sites have a potential that is centred away from the guest, and can be further off. VASP's r²SCAN, at the same structures, differed from 21 energies of solution by a mean of 0.04 eV (1.5%). A search twice as hard found a site over 0.1 eV lower for 16 of 81 charges, and ended that much higher for 3. Real films have rarer and deeper sites, and other defects, than a few small cells do, and their density may differ.", "film_alone": {"atoms_in_a_cell": {"Al": 44, "O": 66}, "density_g_per_cm3": 3.18, "r²SCAN_permittivity_at_Γ_as_a_median_of_three_cells": {"static": 7.99, "optical": 2.79}, "gap_at_Γ_eV": {"r²SCAN": 4.46, "r²SCAN+rVV10": 4.38, "PBEsol": 3.7, "HSE06": 5.53, "DD-PBE0": 7.41}}, "definitions": "An energy of solution is that of moving one atom from its own crystal (bcc Mo, relaxed in each semilocal method on a dense mesh), or from the vacuum, to the lowest site found in a cell. Any electrons go to or from the middle of that method's gap. A real contact sets another Fermi level, and each eV higher adds the charge × 1 eV, so a negative energy needn't mean that the metal dissolves. A charge is the whole cell's, and needn't be the guest's oxidation state. Its images are corrected by Kumagai and Oba's scheme. Charges from 0 to +4 were tried. A learned potential relaxed over 100 starts in a cell, in its voids and its bonds, and at each charge r²SCAN relaxed the lowest few and some others. In cell 1 r²SCAN also started from low sites found there for Pb, Zr and Tl. In cell 2 r²SCAN also started from low sites found there for V, Os, Fe and Sc. In cell 3 r²SCAN also started from low sites found there for Rh, Nb and Ti. In cell 4 r²SCAN also started from low sites found there for Y, Hf and W. The guest replaces no atom, so a slow reaction with the film could end lower. A charge has values only if r²SCAN leaves no loose electron, hole or spin in the film in at least half of the cells, though the film's own bonds may take up or give a pair of electrons. A level under 0 or over the gap lies in a band. Two of the film's atoms count as bonded up to 0.33 Å over their covalent radii's sum, unless both are Si, Ge, B or P and they share two or more N, O or C neighbours. A bond is listed as broken or made only if their distance also changes by over 0.5 Å, and a metal's contacts with metals, Si or Ge aren't listed.", "stablest_charge_at_mid-gap": {"r²SCAN": "+3", "r²SCAN+rVV10": "+3", "PBEsol": "+3", "HSE06": "+3", "DD-PBE0": "+3"}, "its_mean_energy_of_solution_eV": {"from_its_crystal": {"r²SCAN": 1.99, "r²SCAN+rVV10": 1.77, "PBEsol": 2.3}, "from_the_free_atom": {"r²SCAN": -3.62, "r²SCAN+rVV10": -4.22, "PBEsol": -4.82, "HSE06": -4.3, "DD-PBE0": -4.8}}, "references'_moments_μB": {"the_free_atom": 6.0}, "mean_charge_levels_over_the_valence_edge_eV": {"r²SCAN": {"+4/+3": 0.9, "+3/+2": 2.54, "+2/+1": 3.08, "+1/0": 3.42}, "r²SCAN+rVV10": {"+4/+3": 0.89, "+3/+2": 2.52, "+2/+1": 3.06, "+1/0": 3.44}, "PBEsol": {"+4/+3": 0.92, "+3/+2": 2.19, "+2/+1": 2.78, "+1/0": 3.13}, "HSE06": {"+4/+3": 1.66, "+3/+2": 3.37, "+2/+1": 4.02, "+1/0": 4.2}, "DD-PBE0": {"+4/+3": 2.63, "+3/+2": 4.48, "+2/+1": 5.16, "+1/0": 5.28}}, "methods_agree_on": {"the_stablest_charge": true, "the_sign_from_its_crystal": true, "the_sign_from_the_free_atom": true}, "by_charge": {"0": {"mean_from_its_crystal_eV": {"r²SCAN": 4.34, "r²SCAN+rVV10": 4.22, "PBEsol": 4.85}, "mean_from_the_free_atom_eV": {"r²SCAN": -1.28, "r²SCAN+rVV10": -1.77, "PBEsol": -2.27, "HSE06": -1.01, "DD-PBE0": -0.99}, "r²SCAN_lowest_sites": {"cell 1": {"from_its_crystal_eV": 4.92, "film's_bonds_changed": {"broken": {"Al–O": 5}, "made": {"Al–O": 3}}, "neighbours_Å": "O 2.15, O 2.16, O 2.48, Al 2.69", "guest's_Bader_charge_e": 0.26, "cell's_moment_μB": 4.0, "guest's_Hirshfeld_moment_μB": 3.23, "highest_filled_level": {"over_the_film's_valence_edge_eV": 2.59, "share_on_the_guest": 0.63}, "atoms_within_3.6_Å_of_the_guest_xyz": "O 0.98 -1.72 -0.85; O -1.23 1.76 0.28; O -1.99 -1.22 0.83; Al 2.44 0.07 1.13; Al 2.17 -0.57 -1.64; O -1.68 -1.49 -1.85; O 1.03 2.73 -0.53; Al -0.67 2.87 -0.95; O 1.06 0.00 -2.94; O 0.85 -2.57 1.62; Al -2.99 -0.77 -0.68; Al -0.94 -2.71 1.35; Al -0.29 -2.61 -1.80; O -0.91 2.01 -2.49; Al -2.06 1.94 1.77; Al -2.27 -0.44 2.52; Al 0.84 -1.52 3.06; Al 2.04 -2.87 0.28; O -1.31 1.04 3.12; O 3.22 -1.47 0.43; O 2.09 -0.26 2.89; O -0.97 -1.68 3.03"}, "cell 2": {"from_its_crystal_eV": 3.95, "film's_bonds_changed": {"broken": {"Al–O": 13}, "made": {"Al–O": 9}}, "neighbours_Å": "O 2.00, O 2.15, O 2.17, O 2.33, Al 2.69, Al 2.76", "guest's_Bader_charge_e": 0.34, "cell's_moment_μB": 2.0, "guest's_Hirshfeld_moment_μB": 1.76, "highest_filled_level": {"over_the_film's_valence_edge_eV": 2.93, "share_on_the_guest": 0.62}}, "cell 3": {"from_its_crystal_eV": 4.4, "film's_bonds_changed": {"broken": {"Al–O": 14}, "made": {"Al–O": 17}}, "neighbours_Å": "O 2.00, O 2.16, O 2.25, O 2.74, Al 2.75", "cell's_moment_μB": 4.0, "guest's_Hirshfeld_moment_μB": 3.09, "highest_filled_level": {"over_the_film's_valence_edge_eV": 2.33, "share_on_the_guest": 0.63}, "lowest_empty_level": {"over_the_film's_valence_edge_eV": 4.14, "share_on_the_guest": 0.54}, "atoms_within_3.6_Å_of_the_guest_xyz": "O -1.63 1.10 0.38; O 1.90 -0.92 -0.44; O 1.34 1.68 0.68; Al 1.20 -1.01 -2.05; O -1.39 -1.06 2.10; Al -1.51 -1.19 -1.96; Al 2.08 -1.46 1.19; Al 1.67 2.48 -0.78; Al -2.66 0.33 1.61; O 2.10 -0.18 2.44; Al -1.48 2.89 -0.20; O 0.97 -2.70 1.64; O 0.03 3.05 -1.27; Al 1.81 1.60 2.35; O -1.89 0.33 -2.83; O 1.01 0.14 -3.39; Al -0.78 -2.82 2.00"}, "cell 4": {"from_its_crystal_eV": 4.08, "film's_bonds_changed": {"broken": {"Al–O": 15}, "made": {"Al–O": 13}}, "neighbours_Å": "O 2.11, O 2.11, O 2.12, O 2.20", "guest's_Bader_charge_e": 1.35, "cell's_moment_μB": 4.0, "guest's_Hirshfeld_moment_μB": 3.15, "highest_filled_level": {"over_the_film's_valence_edge_eV": 2.56, "share_on_the_guest": 0.68}, "atoms_within_3.6_Å_of_the_guest_xyz": "O 0.51 -0.17 -2.04; O -0.39 0.32 2.05; O 0.26 -2.00 0.65; O 0.41 2.15 0.21; Al -0.40 2.06 1.79; O 2.52 -1.12 -0.78; Al -0.74 0.91 -2.66; O 2.16 -0.68 1.87; Al 2.09 -2.11 0.76; Al 0.70 -0.68 3.02; Al 1.54 -1.61 -2.37; O -3.25 -0.88 -0.27; Al -2.91 0.06 -1.78; Al 3.40 0.43 -0.81; Al -0.63 -2.99 1.85"}}}, "+1": {"mean_from_its_crystal_eV": {"r²SCAN": 3.15, "r²SCAN+rVV10": 2.97, "PBEsol": 3.57}, "mean_from_the_free_atom_eV": {"r²SCAN": -2.46, "r²SCAN+rVV10": -3.02, "PBEsol": -3.55, "HSE06": -2.45, "DD-PBE0": -2.57}, "r²SCAN_lowest_sites": {"cell 1": {"from_its_crystal_eV": 3.69, "charge_correction_in_that_eV": 0.24, "film's_bonds_changed": "none", "neighbours_Å": "O 2.14, O 2.21, O 2.75, O 2.78", "guest's_Bader_charge_e": 0.86, "cell's_moment_μB": 5.0, "guest's_Hirshfeld_moment_μB": 4.07, "highest_filled_level": {"over_the_film's_valence_edge_eV": 1.97, "share_on_the_guest": 0.62}, "atoms_within_3.6_Å_of_the_guest_xyz": "O -1.83 1.10 -0.06; O 1.93 -1.07 -0.08; O 1.27 0.79 -2.31; O 1.79 0.15 2.12; Al 2.53 -0.20 -1.63; O 2.06 2.30 0.18; Al -2.62 0.87 -1.65; O -1.47 -2.89 0.32; O -1.34 1.05 -2.84; Al 1.69 -2.74 -0.77; Al -2.90 0.79 1.44; O -0.41 3.06 -1.27; Al -1.41 3.01 0.30; Al 1.99 1.95 1.92; O -0.37 -1.83 2.88; Al 0.74 -0.53 3.35; Al 3.10 -1.04 1.36"}, "cell 2": {"from_its_crystal_eV": 2.79, "charge_correction_in_that_eV": 0.14, "film's_bonds_changed": {"broken": {"Al–O": 12}, "made": {"Al–O": 10}}, "neighbours_Å": "O 2.00, O 2.14, O 2.20, O 2.22, Al 2.69, O 2.69", "guest's_Bader_charge_e": 0.85, "cell's_moment_μB": 3.0, "guest's_Hirshfeld_moment_μB": 2.44, "highest_filled_level": {"over_the_film's_valence_edge_eV": 1.97, "share_on_the_guest": 0.58}, "lowest_empty_level": {"over_the_film's_valence_edge_eV": 3.97, "share_on_the_guest": 0.5}, "atoms_within_3.6_Å_of_the_guest_xyz": "O -0.58 -1.74 0.78; O 1.88 -0.84 -0.61; O 0.67 1.25 1.68; O -1.94 0.22 1.05; Al -0.48 -0.72 -2.55; O 1.64 1.98 -0.79; Al -2.33 -1.68 0.84; Al 2.84 0.62 -1.16; Al 1.36 2.71 0.90; Al 1.59 -2.42 -1.39; Al 0.63 -2.91 1.33; Al -3.22 0.84 -0.06; Al -0.05 1.40 3.24; Al 3.04 -0.98 1.59; O 0.69 -2.08 -2.83"}, "cell 3": {"from_its_crystal_eV": 2.84, "charge_correction_in_that_eV": 0.05, "film's_bonds_changed": {"broken": {"Al–O": 16}, "made": {"Al–O": 20}}, "neighbours_Å": "O 2.07, O 2.12, O 2.15, O 2.16, O 2.20", "guest's_Bader_charge_e": 0.92, "cell's_moment_μB": 3.0, "guest's_Hirshfeld_moment_μB": 2.31, "highest_filled_level": {"over_the_film's_valence_edge_eV": 2.85, "share_on_the_guest": 0.44}, "atoms_within_3.6_Å_of_the_guest_xyz": "O -1.22 -0.42 -1.62; O 0.05 1.96 -0.82; O 0.45 -2.04 0.47; O 1.65 0.13 1.38; O 1.43 -0.48 -1.60; Al -2.53 -0.70 -0.48; O -1.09 1.74 1.90; Al 1.12 -2.48 -1.15; Al 1.46 -1.55 2.07; Al 0.05 -0.64 -2.91; Al -1.53 -2.12 1.64; O -0.32 -1.32 2.83; Al -0.75 0.40 3.17; Al 3.21 0.62 0.71; Al 0.15 3.00 1.54; Al 1.64 2.83 -1.07; Al -2.78 1.81 1.08; Al -0.63 2.53 -2.37; O 3.06 1.54 -0.86; O -2.64 -2.37 0.19"}, "cell 4": {"charge_correction_in_that_eV": 0.25, "film's_bonds_changed": {"broken": {"Al–O": 13}, "made": {"Al–O": 11}}, "guest's_Bader_charge_e": 1.87, "cell's_moment_μB": 3.0, "guest's_Hirshfeld_moment_μB": 2.38, "highest_filled_level": {"over_the_film's_valence_edge_eV": 1.7, "share_on_the_guest": 0.66}, "lowest_empty_level": {"over_the_film's_valence_edge_eV": 3.94, "share_on_the_guest": 0.38}}}}, "+2": {"mean_from_its_crystal_eV": {"r²SCAN": 2.3, "r²SCAN+rVV10": 2.1, "PBEsol": 2.64}, "mean_from_the_free_atom_eV": {"r²SCAN": -3.31, "r²SCAN+rVV10": -3.89, "PBEsol": -4.48, "HSE06": -3.7, "DD-PBE0": -4.02}, "r²SCAN_lowest_sites": {"cell 1": {"from_its_crystal_eV": 2.97, "charge_correction_in_that_eV": 0.75, "film's_bonds_changed": {"broken": {"Al–O": 1}, "made": {"Al–O": 1}}, "neighbours_Å": "O 2.12, O 2.23, O 2.25, O 2.25", "guest's_Bader_charge_e": 1.39, "cell's_moment_μB": 4.0, "guest's_Hirshfeld_moment_μB": 3.34, "highest_filled_level": {"over_the_film's_valence_edge_eV": 1.28, "share_on_the_guest": 0.72}}, "cell 2": {"charge_correction_in_that_eV": 0.68, "film's_bonds_changed": {"broken": {"Al–O": 7}, "made": {"Al–O": 9}}, "neighbours_Å": "O 2.10, O 2.11, O 2.20, O 2.22, O 2.57", "guest's_Bader_charge_e": 1.41, "cell's_moment_μB": 4.0, "guest's_Hirshfeld_moment_μB": 3.23, "highest_filled_level": {"over_the_film's_valence_edge_eV": 2.05, "share_on_the_guest": 0.7}}, "cell 3": {"from_its_crystal_eV": 1.66, "charge_correction_in_that_eV": 0.54, "film's_bonds_changed": {"broken": {"Al–O": 16}, "made": {"Al–O": 20}}, "guest's_Bader_charge_e": 1.34, "cell's_moment_μB": 2.0, "guest's_Hirshfeld_moment_μB": 1.8, "highest_filled_level": {"over_the_film's_valence_edge_eV": 1.93, "share_on_the_guest": 0.42}, "atoms_within_3.6_Å_of_the_guest_xyz": "O 0.02 1.91 -0.82; O -1.22 -0.49 -1.64; O 1.63 0.03 1.38; O 1.34 -0.61 -1.55; O 0.35 -2.12 0.46; O -1.04 1.37 1.67; Al -2.53 -0.85 -0.57; Al 1.41 -1.67 2.03; Al 0.02 -0.78 -2.92; Al 1.07 -2.60 -1.13; O -0.39 -1.38 2.72; Al 0.14 2.81 1.43; Al -1.50 -2.36 1.64; Al -0.73 0.28 3.20; Al 3.20 0.49 0.71; Al 1.66 2.71 -1.12; O 3.04 1.39 -0.88; Al -2.84 1.69 1.05; Al -0.63 2.43 -2.41; O 1.71 2.99 0.65; O -3.52 0.58 -0.17; O -2.61 -2.43 0.24"}, "cell 4": {"charge_correction_in_that_eV": 0.6, "film's_bonds_changed": {"broken": {"Al–O": 16}, "made": {"Al–O": 19}}, "neighbours_Å": "O 2.10, O 2.23, O 2.26, O 2.28, O 2.67", "guest's_Bader_charge_e": 1.46, "cell's_moment_μB": 4.0, "guest's_Hirshfeld_moment_μB": 3.33, "highest_filled_level": {"over_the_film's_valence_edge_eV": 1.72, "share_on_the_guest": 0.71}}}}, "+3": {"mean_from_its_crystal_eV": {"r²SCAN": 1.99, "r²SCAN+rVV10": 1.77, "PBEsol": 2.3}, "mean_from_the_free_atom_eV": {"r²SCAN": -3.62, "r²SCAN+rVV10": -4.22, "PBEsol": -4.82, "HSE06": -4.3, "DD-PBE0": -4.8}, "r²SCAN_lowest_sites": {"cell 1": {"from_its_crystal_eV": 2.25, "charge_correction_in_that_eV": 1.51, "film's_bonds_changed": {"broken": {"Al–O": 9}, "made": {"Al–O": 6}}, "guest's_Bader_charge_e": 1.86, "cell's_moment_μB": 3.0, "guest's_Hirshfeld_moment_μB": 2.5, "highest_filled_level": {"over_the_film's_valence_edge_eV": 0.6, "share_on_the_guest": 0.69}, "lowest_empty_level": {"over_the_film's_valence_edge_eV": 3.2, "share_on_the_guest": 0.48}, "atoms_within_3.6_Å_of_the_guest_xyz": "O -0.84 -0.76 -1.67; O 0.79 1.19 -1.56; O -1.62 1.27 -0.56; O 1.58 -1.43 0.55; O -1.56 -0.29 1.66; Al -0.94 1.11 -2.24; O 1.73 1.96 0.87; Al -2.81 0.82 0.64; Al 1.42 2.71 -0.74; Al -2.31 -1.96 0.95; O 2.29 -0.91 -2.16; Al 0.98 -2.96 1.19; O -0.80 -2.98 1.37; Al 3.04 -1.50 -0.60; O -0.15 3.47 -0.33; O -3.40 -0.87 0.09; Al -2.16 -1.89 -2.02"}, "cell 2": {"from_its_crystal_eV": 1.95, "charge_correction_in_that_eV": 1.37, "film's_bonds_changed": {"broken": {"Al–O": 9}, "made": {"Al–O": 8}}, "neighbours_Å": "O 2.07, O 2.08, O 2.09, O 2.17, O 2.24, O 2.25", "guest's_Bader_charge_e": 1.83, "cell's_moment_μB": 3.0, "guest's_Hirshfeld_moment_μB": 2.35, "highest_filled_level": {"over_the_film's_valence_edge_eV": 0.51, "share_on_the_guest": 0.64}, "lowest_empty_level": {"over_the_film's_valence_edge_eV": 2.77, "share_on_the_guest": 0.63}}, "cell 3": {"from_its_crystal_eV": 1.21, "charge_correction_in_that_eV": 1.35, "film's_bonds_changed": {"broken": {"Al–O": 16}, "made": {"Al–O": 18}}, "neighbours_Å": "O 2.06, O 2.06, O 2.07, O 2.09, O 2.14, O 2.44", "guest's_Bader_charge_e": 1.88, "cell's_moment_μB": 3.0, "guest's_Hirshfeld_moment_μB": 2.38, "highest_filled_level": {"over_the_film's_valence_edge_eV": 0.84, "share_on_the_guest": 0.66}, "lowest_empty_level": {"over_the_film's_valence_edge_eV": 2.91, "share_on_the_guest": 0.44}}, "cell 4": {"from_its_crystal_eV": 2.55, "charge_correction_in_that_eV": 1.84, "film's_bonds_changed": {"broken": {"Al–O": 11}, "made": {"Al–O": 11}}, "guest's_Bader_charge_e": 1.95, "cell's_moment_μB": 3.0, "guest's_Hirshfeld_moment_μB": 2.49, "highest_filled_level": {"over_the_film's_valence_edge_eV": 0.16, "share_on_the_guest": 0.7}, "atoms_within_3.6_Å_of_the_guest_xyz": "O -0.90 0.37 1.87; O 1.58 -0.29 -1.37; O -0.24 -2.09 0.45; O 0.17 2.16 0.16; O 1.58 -0.53 1.44; O -1.60 0.48 -1.69; Al -0.82 2.14 1.65; Al 1.40 -2.31 1.36; Al -0.03 -0.52 3.13; Al 2.95 0.82 -1.02; Al 1.30 -1.63 -2.51; Al -1.23 -2.88 1.74"}}}, "+4": {"mean_from_its_crystal_eV": {"r²SCAN": 3.33, "r²SCAN+rVV10": 3.07, "PBEsol": 3.22}, "mean_from_the_free_atom_eV": {"r²SCAN": -2.29, "r²SCAN+rVV10": -2.91, "PBEsol": -3.89, "HSE06": -3.19, "DD-PBE0": -3.73}, "r²SCAN_lowest_sites": {"cell 1": {"from_its_crystal_eV": 3.52, "charge_correction_in_that_eV": 2.76, "film's_bonds_changed": {"broken": {"Al–O": 10}, "made": {"Al–O": 6}}, "guest's_Bader_charge_e": 2.22, "cell's_moment_μB": 2.0, "guest's_Hirshfeld_moment_μB": 1.62, "highest_filled_level": {"over_the_film's_valence_edge_eV": 0.08, "share_on_the_guest": 0.62}, "lowest_empty_level": {"over_the_film's_valence_edge_eV": 1.39, "share_on_the_guest": 0.62}, "atoms_within_3.6_Å_of_the_guest_xyz": "O -0.66 -1.21 -1.17; O 0.76 1.30 -1.35; O -1.68 1.11 -0.71; O -1.36 -0.12 1.66; O 1.60 -1.30 0.64; Al -0.85 1.52 -2.18; O 1.78 2.09 1.00; Al -2.76 0.89 0.66; Al -2.29 -1.93 1.05; O 2.33 -0.77 -2.05; O -0.73 -2.86 1.44; Al 1.49 2.88 -0.59; Al 1.06 -2.85 1.28; Al 3.09 -1.39 -0.48; Al -2.22 -1.92 -1.84; O -3.37 -0.82 0.26; O -0.17 3.51 -0.24"}, "cell 2": {"charge_correction_in_that_eV": 3.01, "film's_bonds_changed": {"broken": {"Al–O": 6}, "made": {"Al–O": 5}}, "neighbours_Å": "O 1.86, O 1.98, O 1.99, O 2.08, O 2.24, O 2.37", "guest's_Bader_charge_e": 2.23, "cell's_moment_μB": 2.0, "guest's_Hirshfeld_moment_μB": 1.61, "highest_filled_level": {"over_the_film's_valence_edge_eV": -0.29, "share_on_the_guest": 0.64}, "lowest_empty_level": {"over_the_film's_valence_edge_eV": 1.71, "share_on_the_guest": 0.6}}, "cell 3": {"charge_correction_in_that_eV": 2.54, "film's_bonds_changed": {"broken": {"Al–O": 17}, "made": {"Al–O": 16}}, "neighbours_Å": "O 1.89, O 1.95, O 2.01, O 2.04, O 2.11, O 2.49", "guest's_Bader_charge_e": 2.27, "cell's_moment_μB": 2.0, "guest's_Hirshfeld_moment_μB": 1.61, "highest_filled_level": {"over_the_film's_valence_edge_eV": -0.26, "share_on_the_guest": 0.66}, "lowest_empty_level": {"over_the_film's_valence_edge_eV": 1.22, "share_on_the_guest": 0.62}, "atoms_within_3.6_Å_of_the_guest_xyz": "O 0.06 1.85 -0.38; O -1.28 -0.58 -1.35; O 1.23 -0.46 -1.53; O 1.50 0.09 1.38; O 0.38 -2.03 0.45; O -1.28 1.30 1.70; Al 1.27 -1.62 2.10; Al -0.09 -0.80 -2.83; O -0.65 -1.26 2.59; Al -2.81 -0.95 -0.57; Al 0.02 2.74 1.34; Al 0.93 -2.77 -1.04; Al 3.11 0.52 0.75; Al 1.52 2.76 -1.08; O 2.93 1.46 -0.80; Al -0.93 0.34 3.23; Al 2.58 0.30 -2.43; O -0.34 1.00 -3.40; O -2.71 -2.32 0.46"}, "cell 4": {"from_its_crystal_eV": 4.36, "charge_correction_in_that_eV": 3.19, "film's_bonds_changed": {"broken": {"Al–O": 12}, "made": {"Al–O": 10}}, "neighbours_Å": "O 1.90, O 2.03, O 2.08, O 2.10, O 2.16, O 2.31", "guest's_Bader_charge_e": 2.33, "cell's_moment_μB": 2.0, "guest's_Hirshfeld_moment_μB": 1.64, "highest_filled_level": {"over_the_film's_valence_edge_eV": -0.73, "share_on_the_guest": 0.62}, "lowest_empty_level": {"over_the_film's_valence_edge_eV": 0.28, "share_on_the_guest": 0.63}, "atoms_within_3.6_Å_of_the_guest_xyz": "O -0.34 -1.80 0.47; O 1.47 -0.29 -1.37; O -0.90 0.40 1.83; O 0.17 2.08 0.19; O 1.60 -0.50 1.36; O -1.57 0.43 -1.64; Al -0.86 2.16 1.67; Al 1.38 -2.28 1.37; Al -0.11 -0.52 3.15; Al 2.95 0.75 -1.01; Al 1.24 -1.70 -2.49; Al -1.26 -2.86 1.72"}}}}, "doubts": ["The cells are too small for a higher charge, which may be stabler.", "Some of these results are doubtful; see the notes after them."], "notes_on_the_results": {"doubts": ["At charge 0, the cells' sites rank quite differently in DD-PBE0 than in r²SCAN, so the mean there is probably too high, and its levels unsure.", "At charge +1, the cells' sites rank quite differently in PBEsol and DD-PBE0 than in r²SCAN, so the mean there is probably too high, and its levels unsure.", "At charge +2, the cells' sites rank quite differently in PBEsol and DD-PBE0 than in r²SCAN, so the mean there is probably too high, and its levels unsure.", "At charge +3, the cells' sites rank quite differently in PBEsol than in r²SCAN, so the mean there is probably too high, and its levels unsure.", "At charge +4, the cells' sites rank quite differently in PBEsol than in r²SCAN, so the mean there is probably too high, and its levels unsure."]}, "run_times": ["the guest's starting places, by geometry alone, 4 runs: 6 s each on 4 vCPUs (AMD EPYC).", "relaxations with a learned potential, and not DFT, 40 runs (111 atoms): 6 to 22 s each on one shared H100.", "relaxations at each charge, in r²SCAN at the searches' cutoff, in our DFT code, 4 runs (111 atoms): 211 to 267 s each on one H200.", "relaxations at each charge, in r²SCAN at the searches' cutoff, in our DFT code, 24 runs (111 atoms): 326 to 3,544 s each on 4 vCPUs (AMD EPYC, AMD EPYC 9755).", "single points in r²SCAN, then r²SCAN+rVV10, then PBEsol, with the search for lower states, in our DFT code, 24 runs (110 to 111 atoms): 32 to 420 s each on 8 vCPUs (AMD EPYC, AMD EPYC 9755, Intel Xeon, Intel Xeon 6975P-C).", "single points in HSE06, then DD-PBE0, with the search for lower states, in our DFT code, 12 runs (110 to 111 atoms): 12 to 45 s each on one H200.", "relaxations of the film with the guest taken out, in r²SCAN at the searches' cutoff, in our DFT code, 12 runs (110 atoms): 134 to 664 s each on 4 vCPUs (AMD EPYC, AMD EPYC 9755).", "single points in r²SCAN, with the search for lower states, in our DFT code, 12 runs (110 atoms): 38 to 219 s each on 8 vCPUs (AMD EPYC, AMD EPYC 9755).", "single points in HSE06, then DD-PBE0, with the search for lower states, in our DFT code, 12 runs (111 atoms): 26 to 64 s each on one H100.", "the free atom in r²SCAN, in our DFT code (1 atoms): 24 s on 8 vCPUs (AMD EPYC).", "the free atom in r²SCAN+rVV10, in our DFT code (1 atoms): 32 s on 8 vCPUs (AMD EPYC).", "the free atom in PBEsol, in our DFT code (1 atoms): 15 s on 8 vCPUs (AMD EPYC).", "the free atom in HSE06, in our DFT code (1 atoms): 23 s on 8 vCPUs (AMD EPYC).", "the free atom in DD-PBE0, in our DFT code (1 atoms): 27 s on 8 vCPUs (AMD EPYC).", "the guest's own crystal, relaxed in r²SCAN, in our DFT code (1 atoms): 11 s on 8 vCPUs (AMD EPYC).", "the guest's own crystal, relaxed in r²SCAN+rVV10, in our DFT code (1 atoms): 14 s on 8 vCPUs (AMD EPYC).", "the guest's own crystal, relaxed in PBEsol, in our DFT code (1 atoms): 8 s on 8 vCPUs (AMD EPYC)."]}